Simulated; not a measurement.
{"formula": "TaMoIr6", "space_group": "P-6m2", "property": "relaxed structure and formation energy", "method": {"name": "r²SCAN", "program": "dft", "known_error": "On alloys and other crystals with few anions or none in our tests, it missed measured formation enthalpies by 0.05 eV per atom and volumes by 1.5% on average. Its competing phases and elements may have used any of our builds. Put on one zero, their energies agreed within 0.13 meV per atom in nine of ten, but about one magnetic run in fifty ended in another state."}, "notes": ["A learned potential took the relaxation's first steps, and DFT finished it. No distortion of lower symmetry was looked for, except any that an order of spins or orbitals brings, so the crystal may be unstable against one.", "The values with spin–orbit coupling rest on a further run, with no atom moved. All the others leave it out.", "The hull is built from a list of measured and predicted phases of these elements, in the same method. Most of those were relaxed by a learned potential and then loosely by DFT, which in a few left the potential's cell as it was.", "In our tests the cohesive energies of 22 transition metals missed by 0.4 eV per atom on average, and a compound carries its elements' errors in proportion.", "The states at the Fermi level are averaged over about 0.1 eV.", "A label such as Ir1 counts that element's sites, in the structure's order.", "The formation energy is relative to bcc Ta, bcc Mo and fcc Ir.", "Our list of phases has no other structure of this formula, so none was compared."], "values": {"formation_energy_eV_per_atom": -0.553, "energy_above_hull_meV_per_atom": 2, "cohesive_energy_eV_per_atom": 7.59, "band_gap_eV": 0.0, "states_at_fermi_level_per_eV_per_atom": 0.44, "unenhanced_sommerfeld_coefficient_mJ_per_K2_per_mol_of_atoms": 1.04, "density_g_per_cm3": 20.34, "volume_Å3_per_atom": 14.59, "magnetic_order": "none", "formation_energy_with_spin_orbit_eV_per_atom": -0.549, "band_gap_with_spin_orbit_eV": 0.0, "states_at_fermi_level_with_spin_orbit_per_eV_per_atom": 0.44, "dimensions_of_bonding": 3, "is_polar": false, "nearest_neighbours_Å": {"Ir–Ir": 2.7, "Mo–Ir": 2.72, "Ta–Ir": 2.74}, "neighbours": {"Ta": "12 Ir (6 at 2.74 and 6 at 2.76 Å) [anticuboctahedron]", "Mo": "12 Ir (6 at 2.72 and 6 at 2.76 Å) [anticuboctahedron]", "Ir1": "8 Ir (4 at 2.72, 2 at 2.75 and 2 at 2.77 Å), 2 Mo at 2.72 Å and 2 Ta at 2.76 Å [anticuboctahedron]", "Ir2": "8 Ir (2 at 2.70, 4 at 2.72 and 2 at 2.82 Å), 2 Ta at 2.74 Å and 2 Mo at 2.76 Å [anticuboctahedron]"}, "shortest_distances_of_other_pairs_Å": {"Ta–Mo": 3.88}, "lowest_mixture_of_other_formulas": [{"formula": "MoIr3", "space_group": "P6_3/mmc", "share_of_atoms": 0.5, "formation_energy_eV_per_atom": -0.36, "structure_is_from": "the Materials Project"}, {"formula": "TaIr3", "space_group": "Pm-3m", "share_of_atoms": 0.5, "formation_energy_eV_per_atom": -0.751, "structure_is_from": "the Materials Project"}], "energy_above_that_mixture_meV_per_atom": 2}, "structure": {"cell": {"a": 5.523, "c": 4.419}, "sites": [["Ta", "1a", 0, 0, 0], ["Mo", "1d", "1/3", "2/3", 0.5], ["Ir", "3j", 0.4993, 0.5007, 0], ["Ir", "3k", 0.8299, 0.1701, 0.5]], "relaxed_in": "r²SCAN", "before_relaxation": {"source": "a calculated one from the Open Quantum Materials Database", "space_group": "P-6m2", "cell": {"a": 5.56, "c": 4.448}, "sites": [["Ta", "1a", 0, 0, 0], ["Mo", "1d", "1/3", "2/3", 0.5], ["Ir", "3j", 0.4996, 0.5004, 0], ["Ir", "3k", 0.83, 0.17, 0.5]]}}, "notes_on_the_results": {"notes": ["No lower state came from starting with parallel or opposed spins."]}, "run_times": {"relaxation_and_ground_state": ["The learned potential PET-MAD, first guess at the structure, which DFT may not use (8 atoms): 14 s on 4 vCPUs (AMD EPYC).", "r²SCAN single point, 8 runs: from 11 s (8 atoms, 392 k-points, light settings) to 38 s (16 atoms, 196 k-points, spin-polarised, light settings) on 4 vCPUs, summing to 2.3 min.", "r²SCAN single point, 2 runs (16 atoms, 192 k-points, spin-polarised, light settings): 21 to 22 s each on 16 vCPUs (AMD EPYC).", "r²SCAN relaxation (8 atoms, 441 k-points, 5 steps): 22 s on 4 vCPUs (AMD EPYC).", "r²SCAN relaxation (8 atoms, 891 k-points, 4 steps): 13 s on 16 vCPUs (AMD EPYC).", "r²SCAN single point with band energies (8 atoms, 441 k-points, bands at 166 k-points): 26 s on 4 vCPUs (AMD EPYC).", "r²SCAN single point with density of states (8 atoms, 189 k-points, 1,512-point k-mesh for the density of states): 19 s on 4 vCPUs (AMD EPYC).", "r²SCAN+SOC single point with density of states (8 atoms, 189 k-points, 1,512-point k-mesh for the density of states): 25 s on 16 vCPUs (AMD EPYC).", "Together these used 36 vCPU-minutes."]}}